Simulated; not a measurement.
{"formula": "ZrCu4Zn5", "space_group": "P4/mmm", "property": "optical response and colour of a metal", "method": {"name": "r²SCAN", "program": "dft", "known_error": "In our tests on 21 metals, its reflectance near 633 nm missed the measured one by 4 percentage points in the median, but by 19 to 28 in copper, TiN and AuAl₂, and in an earlier test by 38 in VN."}, "notes": ["The spectrum is that of independent particles, without local fields or spin–orbit coupling. The free electrons' damping isn't calculated, but taken as 0.1 eV. The transitions between bands are smeared by 0.1 eV, and their lifetimes, which would smooth peaks and dips, are left out.", "A reflectance is a flat surface's at normal incidence, and the colour is that of its mirror reflection in daylight. They and ε are means over polarisations. The film is free-standing and has that mean ε, and the sunlight is AM1.5G. The sphere is far smaller than the wavelength, and a value for a range is a mean over photon energy. The dip is the lowest clear local minimum from 390 to 750 nm, and its place is only rough.", "r²SCAN puts the filled d bands of Cu too high, so any transitions from them begin too low, in a true metal by some tenths of an eV.", "The lowest plasmon is taken as the first energy at which ε₁ rises through zero with an ε₂ under 2, or under 5 if that zero is sharp. The strongest peak of energy loss can lie far higher. Over 8 eV ε₁ often grazes zero, so the plasmon can be many eV wide, and another zero could have counted. Its energy hasn't been tested against measurement."], "structure": {"cell": {"a": 2.987, "c": 15.239}, "sites": [["Zr", "1a", 0, 0, 0], ["Cu", "2g", 0, 0, 0.2231], ["Cu", "2g", 0, 0, 0.4079], ["Zn", "1d", 0.5, 0.5, 0.5], ["Zn", "2h", 0.5, 0.5, 0.1313], ["Zn", "2h", 0.5, 0.5, 0.3155]], "relaxed_in": "r²SCAN", "starting_structure": "a calculated one from the Alexandria database"}, "values": {"unscreened_plasma_energy_of_free_electrons_eV": 6.88, "least_unscreened_plasma_energy_over_polarisations_eV": 5.98, "polarisation_of_plasmon_and_onset": "across c", "lowest_plasmon_eV": 14.02, "interband_onset_eV": null, "reflectance_percent": {"450 nm": 44, "550 nm": 54, "633 nm": 76, "650 nm": 79}, "permittivity_at_633_nm": {"ε1": -11, "ε2": 6.5}, "dip_in_reflectance": {"wavelength_nm": 430, "reflectance_percent": 43}, "interband_ε2": {"0.5 eV": 114, "0.75 eV": 67, "1 eV": 34, "1.25 eV": 17, "1.5 eV": 9.4, "2 eV": 5.9, "3 eV": 11, "5 eV": 6.5}, "plasmonic_quality_−ε1/ε2_at_633_nm": 1.7, "colour_CIELAB": {"L*": 80, "a*": 12, "b*": 14, "C*": 19}, "sunlight_absorbed_by_an_opaque_piece_percent": 26, "daylight_through_a_10_nm_film_percent": 46, "width_of_hyperbolic_range_eV": 0.0, "absorption_of_a_small_sphere_in_water_um2_per_um3": {"400 to 700 nm": 24, "700 to 1350 nm": 2.0}, "mean_interband_ε2_from_800_to_2500_nm": 44}, "ground_state": {"method": "r²SCAN", "program": "dft", "energy_above_hull_meV_per_atom": 50, "magnetic_order": "none"}, "notes_on_the_results": {"notes": ["The free electrons' plasma energy is 6.88 eV (7.3 across c and 6.0 along c). The plasmon is given for light polarised across c, where the crystal conducts best. That polarisation's ε₁ first rises through zero at 2.56 eV, but with an ε₂ of 9.7 that is too damped to count as a plasmon. The lowest zero that is sharp, or has little loss, is the plasmon at 14.02 eV.", "Up to 8 eV, the mean ε₂ of the transitions between bands has a local peak of 14 at 3.9 eV. For light polarised across c, the ε₂ of the transitions between bands is already over 1 at 0.3 eV, the lowest energy that is looked at, so no onset is given. A clear window, in which it stays under 1 just above the plasmon, is looked for only where the plasmon lies under 5 eV.", "At 633 nm, depending on the polarisation, it reflects 77% across c and 75% along c, a contrast of 2 points.", "Between 0.5 and 5 eV, a small sphere of it in water absorbs with its most prominent peak at 2.28 eV, where its cross-section for each volume is 34 μm² per μm³ and ε is −3.9 + 6.9i for the polarisation that absorbs most. By 5 eV that cross-section has risen further, to 78. The sphere's plasmon needs ε₁ near −3.5 and a small ε₂.", "From 2.56 eV to 2.88 eV, ε₁ is negative for one polarisation and positive for another, and that is the widest of several such stretches. But to count as hyperbolic it has to be larger in size than ε₂ in both, and no such range is 0.05 eV wide. Within that stretch it comes nearest at 2.85 eV, where ε is 0.45 + 12i across c and −0.34 + 8.2i along c."]}, "run_times": {"this_property": ["r²SCAN single point with independent-particle optics (10 atoms, 400 k-points, 125 bands, k·p interpolation between the k-points): 3.0 min on 4 vCPUs (Intel Xeon)."]}}